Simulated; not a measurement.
{"formula": "Sn2S3", "space_group": "Pnma", "property": "relaxed structure and ground state", "method": {"name": "OFR2", "program": "VASP 6.6.1", "in_general": "The crystal is relaxed with density functional theory in VASP, a plane-wave PAW code, using OFR2, a meta-GGA functional that takes the density's Laplacian in place of the orbitals' kinetic energy, with spin. DFT starts from a learned potential's guess (PET-MAD or PET-OMat) where that lies near the starting structure, and from the starting structure too where the guess goes far. A few collinear magnetic orders are tried wherever a moment survives, and the relaxation keeps the starting symmetry unless such an order lowers it. All this is at 0 K, for perfectly ordered crystals, without zero-point energy, spin–orbit coupling, a Hubbard U or long-range dispersion forces. VASP gives the energies, forces and stresses, and our own optimiser moves the atoms and the cell, with the stress corrected for the finite cutoff. In our tests 14 of 17 magnets with up to four atoms gave a result, for 4 to 38 core-hours each, and most larger ones hadn't after three hours on 16 CPUs. Its stress missed its energy's slope by enough to move the volumes of elemental H, Mn and Fe by 4 to 5%, and its forces on Zr were noisy by up to 0.08 eV/Å. Two elements that it doesn't take here converged in it to energies that seem too low by over 0.1 eV per atom, and a compound could do the same.", "caveats": ["In our tests this functional took one or more elements, which it isn't run on, to energies that seem too low by over 0.1 eV per atom. A compound could do the same."]}, "structure": {"cell": {"a": 8.979, "b": 3.754, "c": 14.048}, "sites": [["Sn", "4c", 0.0218, 0.25, 0.1671], ["Sn", "4c", 0.163, 0.25, 0.5514], ["S", "4c", 0.0193, 0.25, 0.3929], ["S", "4c", 0.1627, 0.25, 0.995], ["S", "4c", 0.2848, 0.25, 0.7123]], "relaxed_in": "OFR2", "starting_structure": "a measured one from the Crystallography Open Database", "before_relaxation": {"space_group": "Pnma", "cell": {"a": 8.878, "b": 3.751, "c": 14.02}, "sites": [["Sn", "4c", 0.0149, 0.25, 0.1694], ["Sn", "4c", 0.1649, 0.25, 0.552], ["S", "4c", 0.0195, 0.25, 0.3936], ["S", "4c", 0.1612, 0.25, 0.9952], ["S", "4c", 0.2863, 0.25, 0.7125]]}}, "values": {"volume_Å3_per_atom": 23.67, "density_g_per_cm3": 4.68, "formation_energy_eV_per_atom": -0.471, "band_gap_eV": 0.69, "least_direct_gap_eV": 0.8, "magnetic_order": "none"}, "measured": ["Measured at an unlisted temperature: a = 8.878 Å, b = 3.751 Å and c = 14.020 Å (Kniep et al., Acta Crystallographica B, 1982; COD 9011236). The relaxed volume is 1.4% larger. In the measured cell, the relaxed fractional coordinates put every atom within 0.07 Å of its measured place."], "notes_on_the_results": {"notes": ["Relaxed Sn₂S₃: space group Pnma, 20 atoms in the primitive cell, 23.67 Å³ per atom, 4.68 g/cm³", "Neighbours: Sn1 has 4 S (2 at 2.63, 1 at 2.73 and 1 at 3.17 Å) [SnS₄, all to one side, with angles of 76, 85, 91 and 153°; 2 more S at 3.38 Å]. Sn2 has 6 S (1 at 2.51, 3 at 2.57 and 2 at 2.61 Å) [SnS₆ octahedron, angles 87 to 94°]. S1 has 4 Sn (1 at 2.57, 2 at 2.61 and 1 at 3.17 Å). S2 has 3 Sn (2 at 2.57 and 1 at 2.73 Å). S3 has 3 Sn (1 at 2.51 and 2 at 2.63 Å). The shortest Sn–Sn distance is 3.75 Å.", "The strongest bonds, judged by their lengths, form chains, and the shortest contact between those is Sn–S at 3.17 Å.", "Formation energy: −0.471 eV per atom, from grey Sn (space group Fd-3m) and orthorhombic S₈ (space group Fddd).", "Magnetism: no moments survive from a start with parallel spins.", "Band gap (OFR2): 0.69 eV, indirect, from a point near k = (0.12, 0.02, 0.04) to the zone-boundary point k = (0, 0.5, 0.5). The least direct gap is 0.80 eV, at a point near k = (0.08, 0, 0.37). Here k is in the reciprocal axes of the conventional cell."]}, "run_times": {"this_calculation": ["VASP, OFR2 single point (20 atoms, 12 k-points, spin-polarised, light settings): 7.5 min on 4 vCPUs (Intel Xeon).", "The learned potential PET-OMat, finite-difference Hessian to precondition DFT's relaxation, 2 runs (20 atoms): 7 to 14 s each on 4 vCPUs.", "VASP, OFR2 relaxation, 2 runs (20 atoms): 8.3 min (48 k-points, 3 steps) and 9.8 min (20 k-points, 5 steps) on 16 vCPUs (Intel Xeon).", "VASP, OFR2 single point with band energies (20 atoms, 48 k-points, bands at 130 k-points): 19 min on 16 vCPUs (AMD EPYC).", "Together these used 11 vCPU-hours."]}}